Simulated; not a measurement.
{"formula": "SrFeGe3", "space_group": "I4mm", "property": "plasma frequency and Fermi velocity", "method": {"name": "r²SCAN", "program": "The DFT code and BoltzTraP2 26.3.1", "known_error": "In our tests on 28 metals, its plasma frequencies missed the measured ones by 13% in the median and were mostly too high, most of all in the magnets Fe and FeSn, at 1.7 and 2.6 times the measured."}, "notes": ["BoltzTraP2 interpolated the bands from 1680 irreducible k-points. The sums over the Fermi surface are at 300 K, without spin–orbit coupling. The plasma frequency is Drude's, unscreened. All electrons are taken to have one mean free path λ, which isn't calculated. Correlations that make electrons heavier are left out.", "These are the figures of the magnetic order that is given, and can change much with that order.", "The remaining notes are on the crystal's structure and ground state.", "r²SCAN puts the magnetic metals Cr, Fe and Co too low in energy beside many of their compounds, so one that has been made can seem unstable, most of all where that element is among its competing phases.", "r²SCAN can give a metal moments that are too large, or that the real one lacks, and can choose the wrong order."], "values": {"plasma_frequency_eV": 2.01, "rms_fermi_velocity_1e5_m_per_s": 2.83, "resistivity_times_mean_free_path_1e-16_ohm_m2": 40.6, "lowest_plasma_frequency_eV": 1.48, "highest_plasma_frequency_eV": 2.23, "resistivity_times_mean_free_path_along_best_axis_1e-16_ohm_m2": 33.6, "resistivity_times_mean_free_path_along_worst_axis_1e-16_ohm_m2": 69.7}, "structure": {"cell": {"a": 4.454, "c": 10.042}, "sites": [["Sr", "2a", 0, 0, 0], ["Fe", "2a", 0, 0, 0.3461], ["Ge", "2a", 0, 0, 0.5846], ["Ge", "4b", 0, 0.5, 0.2454]], "relaxed_in": "r²SCAN", "starting_structure": "a calculated one from the Alexandria database"}, "ground_state": {"method": "r²SCAN", "program": "dft", "energy_above_hull_meV_per_atom": 142, "magnetic_order": "antiferromagnetic"}, "notes_on_the_results": {"notes": ["The plasma frequency is 2.23 eV in the ab plane and 1.48 along c, with a root mean square of 2.01. On their own k-mesh, these sums have 0.39 states per eV and atom at the Fermi level.", "The resistivity times λ is 33.6 × 10⁻¹⁶ Ω m² in the ab plane and 69.7 along c, with a harmonic mean of 40.6.", "The remaining notes are on the crystal's structure and ground state.", "Against the structure on which the magnetic orders were first compared, the lowest one's relaxation shifts atoms by up to 0.07 Å."]}, "run_times": {"this_property": ["r²SCAN single point with band energies, 10 runs (10 atoms, 512 k-points, spin-polarised): from 18 s (bands at 50 k-points) to 83 s (bands at 320 k-points) on 16 vCPUs (AMD EPYC), summing to 8.8 min.", "BoltzTraP2, band interpolation and Boltzmann transport, 5 runs (10 atoms, 10 bands): from 4 s (50 irreducible k-points) to 29 s (1,680 irreducible k-points) on 4 vCPUs (AMD EPYC), summing to 53 s.", "Together these used 2.4 vCPU-hours."]}}